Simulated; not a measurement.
{"formula": "RbKPuF6", "space_group": "P-31c", "property": "magnetic ground state among collinear orders", "method": {"name": "r²SCAN+U (U = 1 eV on Pu)", "program": "dft", "known_error": "Our tests don't give its error for the magnetic order of a compound of Np or Pu, and it can choose the wrong order, or give one to a crystal that really has none."}, "notes": ["The moments are spins alone, and a site's is that within a sphere whose radius is about 0.4 of its atom's shortest bond.", "The values with spin–orbit coupling rest on a further run, with no atom moved and the spins started along c. All the others leave it out. A small change in an actinide's spin doesn't show that the coupling matters little.", "The moments on plutonium are the spins alone, without the orbital moment, which opposes the spin and is usually as large or larger. The real moments on plutonium, and their order, may be quite different, or they may vanish.", "With spin–orbit coupling a gap in r²SCAN+U is usually too narrow, so it needn't be nearer the real one than the gap without."], "caution": "Some of these results are doubtful; see the notes after them.", "structure": {"cell": {"a": 6.646, "c": 10.245}, "sites": [["Rb", "2b", 0, 0, 0], ["K", "2c", "1/3", "2/3", 0.25], ["Pu", "2d", "2/3", "1/3", 0.25], ["F", "12i", 0.054, 0.3928, 0.6385]], "relaxed_in": "r²SCAN+U (U = 1 eV on Pu)", "starting_structure": "a calculated one from the Alexandria database"}, "values": {"magnetic_order": "ferromagnetic", "kind_of_order_is_decided_in_this_method": false, "net_moment_μB_per_formula_unit": 4.0, "magnetisation_T": 0.24, "site_moments_μB": {"Pu": 3.51}, "with_spin_orbit": {"sizes_of_spin_moments_μB": {"Pu": 3.36}, "net_spin_moment_μB_per_formula_unit": 3.86}, "without_it_on_the_same_k_points": {"sizes_of_spin_moments_μB": {"Pu": 3.51}, "net_spin_moment_μB_per_formula_unit": 4.0}}, "ground_state": {"method": "r²SCAN+U", "program": "dft", "energy_above_hull_meV_per_atom": 88}, "notes_on_the_results": {"notes": ["The lowest orders that were compared lie within 1 meV per magnetic atom of each other, so in this method the crystal would order only below about 10 K, if at all, unless other pairs of spins couple more strongly.", "The magnetic order is undecided, since the lowest states are too close to rank with confidence. One of them has opposed spins and no net moment, and the values are for another.", "This is the lowest state found from ten collinear starts. With the full k-points, and relaxed only where that promised a gain, the best other state, in which the share of Pu–Pu pairs that are opposed is all at 6.37 Å and all at 6.40 Å, lies within 0.1 meV per Pu of it.", "An order of the f orbitals strains the crystal by up to 1.2% and shifts atoms by up to 0.04 Å, which is averaged out in the structure that is given.", "The electrons with a U may settle in several states, and this is the lowest that a search found in this cell. The orbitals with a U have less symmetry than the starting structure, and the atoms were free to follow. An order of f orbitals can distort a crystal far more here than it really does. A run that starts from free atoms' orbitals, with high parallel spins, ends instead in another insulating state. That lies 14 meV per atom above the lowest state that a search of the orbitals finds, with both on a starting guess that a learned potential had relaxed and DFT hadn't."]}}